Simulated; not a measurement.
{"formula": "V12RhSi3", "space_group": "Pmmm", "property": "electric field gradients and quadrupole couplings", "method": {"name": "r²SCAN", "program": "dft", "known_error": "In our tests on 74 crystals, 83 quadrupole couplings of various elements lay typically 10% from the measured ones, and within 25% four times in five, though small ones can be far off."}, "notes": ["The gradients are for atoms at rest. Vzz is the tensor's principal value of largest size. A coupling is the size of eQVzz/h, for the isotope's tabulated quadrupole moment Q (Stone, IAEA, INDC(NDS)-0833, 2021). A site's number counts its element's sites in the structure's order."], "caution": "Some of these results are doubtful; see the notes after them.", "structure": {"cell": {"a": 4.69, "b": 4.692, "c": 9.393}, "sites": [["V", "2m", 0, 0.2486, 0], ["V", "2n", 0, 0.2469, 0.5], ["V", "2s", 0.5, 0, 0.1204], ["V", "2s", 0.5, 0, 0.3697], ["V", "4x", 0.2481, 0.5, 0.2528], ["Rh", "1f", 0.5, 0.5, 0], ["Si", "1h", 0.5, 0.5, 0.5], ["Si", "2q", 0, 0, 0.2519]], "relaxed_in": "r²SCAN", "starting_structure": "a calculated one from the Alexandria database"}, "values": {"sites": {"V1": {"Vzz_1e21_V_per_m2": -2.32, "asymmetry": 0.53, "Vzz_axis": "along a", "isotope": "51V", "quadrupole_coupling_size_MHz": 2.92, "highest_NQR_line_MHz": 0.607}, "V2": {"Vzz_1e21_V_per_m2": 3.19, "asymmetry": 0.26, "Vzz_axis": "along b (towards a neighbouring V)", "isotope": "51V", "quadrupole_coupling_size_MHz": 4.01, "highest_NQR_line_MHz": 0.855}, "V3": {"Vzz_1e21_V_per_m2": 3.48, "asymmetry": 0.8, "Vzz_axis": "along c (towards a neighbouring V)", "isotope": "51V", "quadrupole_coupling_size_MHz": 4.38, "highest_NQR_line_MHz": 0.875}, "V4": {"Vzz_1e21_V_per_m2": -0.92, "asymmetry": 0.65, "Vzz_axis": "along b", "isotope": "51V", "quadrupole_coupling_size_MHz": 1.15, "highest_NQR_line_MHz": 0.236}, "V5": {"Vzz_1e21_V_per_m2": 2.38, "asymmetry": 0.33, "Vzz_axis": "along a (towards a neighbouring V)", "isotope": "51V", "quadrupole_coupling_size_MHz": 2.99, "highest_NQR_line_MHz": 0.633}, "Rh": {"Vzz_1e21_V_per_m2": -2.68, "asymmetry": 0.27}, "Si1": {"Vzz_1e21_V_per_m2": 0.47, "asymmetry": 0.72}, "Si2": {"Vzz_1e21_V_per_m2": 0.07, "asymmetry": 0.8}}}, "ground_state": {"method": "r²SCAN", "program": "dft", "energy_above_hull_meV_per_atom": 2, "magnetic_order": "none"}, "notes_on_the_results": {"notes": ["By Löwdin's projections, V2's d orbitals hold 4.07 electrons, and dxy + dx²−y² − (dxz + dyz)/2 − dz² is −0.15, with z along the axis of Vzz; V3's d orbitals hold 4.05 electrons, and dxy + dx²−y² − (dxz + dyz)/2 − dz² is −0.32, with z along the axis of Vzz; V5's d orbitals hold 4.05 electrons, and dxy + dx²−y² − (dxz + dyz)/2 − dz² is −0.19, with z along the axis of Vzz. These counts move charge from anions to cations, so they compare only between sites with like neighbours, and to about 0.03 electron. A positive imbalance makes Vzz more positive, but uneven p orbitals, which aren't counted, often outweigh it.", "At Rh, Si1 and Si2, a coarser mesh of k-points may change the gradient by up to a quarter, or by 0.04 × 10²¹ V/m² where it is small."]}, "run_times": {"this_property": ["r²SCAN single point with electric field gradients, 2 runs (16 atoms): 15 s (448 k-points) and 20 s (900 k-points) on 16 vCPUs (AMD EPYC).", "r²SCAN single point (16 atoms, 448 k-points): 19 s on 16 vCPUs (AMD EPYC).", "Together these used 14 vCPU-minutes."]}}